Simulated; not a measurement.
{"material": "rutile TiO₂ with 1 Er for Ti and 1 F for O in 16 formula units, in the lowest arrangement found, stress-free", "wanted": "its energy against competing phases", "series": ["rutile TiO₂ with 1 M for Ti and 1 F for O in 16 formula units, in the lowest arrangement found, stress-free: M changes", "rutile TiO₂ with n times 1 Er for Ti and 1 F for O, in the lowest arrangement found, stress-free: the share changes", "rutile TiO₂ with 1 Er for Ti in 16 formula units, made neutral, in the lowest arrangement found, stress-free: what makes it neutral changes"], "method": "Plane-wave PAW DFT in VASP 6.6.1 (a patched build, r10), at 0 K and without spin, in a neutral periodic cell, Ti₁₅ErO₃₁F. It has a cutoff of 600 eV, mostly the GW potentials, a correction for Pulay stress, and 8 k-points, moved a quarter of a step off Γ. The 4f shell of Er is held in the core. The learned potential PET-MAD relaxed all 8 distinct arrangements of the added and missing atoms. It then searched for distortions from 178 shaken starts, and PBEsol relaxed its lowest 6 minima and went on from the lowest. The arrangements had two searches, of which the second and longer favoured symmetric ones, and replaced the first only if PBEsol put it 3 meV per formula unit lower. Each functional relaxed the atoms and the lattice itself, and went on downhill wherever a vibration at Γ was unstable, alone or with a strain, whose stiffness was taken from the learned potential. So only distortions with this cell's period were tried. PBEsol then relaxed the cell again from each minimum of a later search that had been lower, though by under 3 meV per formula unit. Its lowest may have another arrangement of the atoms, and the other functionals went on from that one. Each other phase has its own search and relaxations, in a cell and on a k-mesh of its own. The α-PbO₂-type cell had no test of its vibrations in DFT. HSE06's energies are for the r²SCAN+rVV10 structures, as PBEsol's on a fine k-mesh plus the hybrid's change from it on a coarse one.", "definitions": "A formula unit is that of the undoped host, TiO₂, with its share of any added or missing atoms. Energies have no zero-point or thermal part, and no surfaces. A cell's framework is the bonds of the cations on Ti's sites, up to 1.3 times each one's mean length. The cell counts as its phase while it keeps most of the ideal framework's bonds, gains few others, and keeps roughly its shape, so it may be tilted, distorted, or rebuilt around a dopant. Coordinations are Hoppe's effective ones.", "known_errors": ["Against measurements, where the first method is judged by marks that were set beforehand.", "The enthalpy from undoped rutile to anatase, brookite and α-PbO₂-type TiO₂, in r²SCAN+rVV10, PBEsol, the LDA and HSE06: 3 changes are off by 169%, 287%, 240% and 305% of their mean size (mark 50%); the sign is right in 0, 0, 0 and 0 of 3 (mark 100%). That misses.", "Every method here puts undoped anatase, brookite and α-PbO₂-type TiO₂ below rutile, though all three are measured to lie above it.", "In four cases, finer k-meshes moved these energies by up to 1.5 meV per formula unit (6% of that difference), and HSE06's by up to 4 meV (1% of that one).", "A doped cell is one arrangement, and not an average over them. So the arrangement, and the cell's shape, can decide the sign of a change, and of a trend with the share.", "The learned potential slightly favours polar forms. Of the first 135 cells that were searched again from another seed, two ended lower, by 1 and 4 meV per formula unit. "], "the anatase phase's energy over the rutile one's, in meV per formula unit": {"r²SCAN+rVV10": -0.5, "PBEsol": -61.1, "LDA": -30.3, "HSE06": -93.8, "methods_agree_on_the_sign": "too close to tell"}, "the α-PbO₂-type phase's energy over the rutile one's, in meV per formula unit": {"r²SCAN+rVV10": -36.3, "PBEsol": -30.0, "LDA": -38.5, "HSE06": -15.4, "methods_agree_on_the_sign": "yes"}, "changes": {"from": "rutile TiO₂, stress-free", "the anatase phase's energy over the rutile one's, in meV per formula unit": {"r²SCAN+rVV10": 3.8, "PBEsol": 1.7, "LDA": 4.3, "HSE06": -2.5, "methods_agree_on_the_sign": "no"}, "the α-PbO₂-type phase's energy over the rutile one's, in meV per formula unit": {"r²SCAN+rVV10": -9.7, "PBEsol": -7.6, "LDA": -10.0, "HSE06": -9.2, "methods_agree_on_the_sign": "yes"}}, "each_phase_in_r²SCAN+rVV10": {"rutile": {"space_group": "Cm", "a_b_c_A": [4.614, 4.614, 2.984], "volume_per_formula_unit_A3": 31.76, "mean_bond_A_and_coordination": {"Ti": [1.953, 5.9], "Er": [2.154, 5.9]}, "framework's_bonds": {"ideal": 96, "lost": 0, "new": 0}, "largest_shift_from_an_ideal_site_A": 0.3, "HSE06_gap_eV": 3.48}, "anatase": {"space_group": "Pm", "a_b_c_A": [3.78, 3.8, 9.737], "volume_per_formula_unit_A3": 34.96, "mean_bond_A_and_coordination": {"Ti": [1.942, 5.8], "Er": [2.172, 5.8]}, "framework's_bonds": {"ideal": 96, "lost": 1, "new": 0}, "largest_shift_from_an_ideal_site_A": 0.56, "HSE06_gap_eV": 3.71}, "α-PbO₂-type": {"space_group": "P1", "a_b_c_A": [4.581, 5.512, 4.926], "volume_per_formula_unit_A3": 31.09, "mean_bond_A_and_coordination": {"Ti": [1.939, 5.5], "Er": [2.162, 5.8]}, "framework's_bonds": {"ideal": 96, "lost": 0, "new": 0}, "largest_shift_from_an_ideal_site_A": 0.31, "HSE06_gap_eV": 4.33}}, "run_times": ["a search with the learned potential PET-MAD, 3 runs (48 atoms): 147 to 402 s each on 16 vCPUs (AMD EPYC, Intel Xeon).", "a search with the learned potential PET-MAD, 3 runs (48 atoms): 284 to 493 s each on 32 vCPUs (AMD EPYC).", "PBEsol relaxation in VASP, 19 runs (48 atoms): 88 to 1,284 s each on 32 vCPUs (AMD EPYC, Intel Xeon).", "PBEsol forces on displaced atoms in VASP, 28 runs (48 atoms): 1,262 to 2,910 s each on 32 vCPUs (AMD EPYC, Intel Xeon).", "r²SCAN+rVV10 relaxation in VASP, 8 runs (48 atoms): 445 to 3,432 s each on 32 vCPUs (AMD EPYC, Intel Xeon).", "PBEsol permittivity and Born charges by perturbation theory in VASP, 5 runs (48 atoms): 2,087 to 4,915 s each on 32 vCPUs (AMD EPYC, Intel Xeon).", "r²SCAN+rVV10 forces on displaced atoms in VASP, 32 runs (48 atoms): 862 to 2,385 s each on 32 vCPUs (AMD EPYC, Intel Xeon).", "r²SCAN+rVV10 relaxation under constant forces in VASP, 11 runs (48 atoms): 944 to 2,833 s each on 32 vCPUs (AMD EPYC, Intel Xeon).", "PBEsol relaxation under constant forces in VASP, 7 runs (48 atoms): 516 to 1,334 s each on 32 vCPUs (AMD EPYC, Intel Xeon).", "LDA relaxation in VASP, 5 runs (48 atoms): 212 to 1,245 s each on 32 vCPUs (AMD EPYC, Intel Xeon).", "LDA forces on displaced atoms in VASP, 13 runs (48 atoms): 167 to 2,038 s each on 32 vCPUs (AMD EPYC, Intel Xeon).", "LDA permittivity and Born charges by perturbation theory in VASP, 2 runs (48 atoms): 2,543 to 3,127 s each on 32 vCPUs (AMD EPYC).", "LDA relaxation under constant forces in VASP, 4 runs (48 atoms): 403 to 1,302 s each on 32 vCPUs (AMD EPYC, Intel Xeon).", "r²SCAN+rVV10 levels on a fine mesh in VASP (48 atoms): 1,696 s on 32 vCPUs (Intel Xeon).", "PBEsol levels on a fine mesh in VASP, 4 runs (48 atoms): 500 to 970 s each on 32 vCPUs (AMD EPYC, Intel Xeon).", "LDA levels on a fine mesh in VASP (48 atoms): 607 s on 32 vCPUs (Intel Xeon).", "HSE06 single point in VASP, 3 runs (48 atoms): 1,429 to 2,046 s each on 32 vCPUs (AMD EPYC, Intel Xeon).", "dielectric-dependent hybrid single point in VASP (48 atoms): 1,589 s on 32 vCPUs (Intel Xeon)."]}